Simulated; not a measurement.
{"formula": "MgZn7", "space_group": "Fm-3m", "property": "orbital make-up of the electronic states", "method": {"name": "r²SCAN, with Löwdin's projections of the states", "program": "our DFT code", "known_error": "In our tests on 61 crystals, our DFT code and VASP agreed within 0.05 eV on a centre and 1 point on a share nine times in ten, but another choice of orbitals often changes a share by 10 to 60% of itself, and typically moves a centre by 0.1 eV, or by 0.3 for an early metal's d and 0.7 for a metal's p."}, "notes": ["Our DFT code projects the states on free atoms' orbitals, made orthogonal by Löwdin's method, and our own script averages over energy, so counts and shares are approximate.", "A shell's centre is the mean energy of the middle 80% of its filled states, over all its element's atoms, and its marks are the means around their 10% and 90% points. Its count includes its share of the bonds, so a formally empty shell has one too.", "In our tests against measurement (in arXiv:1505.05245 and arXiv:2007.11150), r²SCAN put the d states of Zn and Cd 1.6 to 3.2 eV too high.", "Energies are from the Fermi level, and states are counted down to −17 eV. A shell may have gaps between its marks, so its centre is a mean and needn't be a level. Weight in a distant band can pull a mark far out, and the centre too.", "Densities of states are of both spins, and are converged to about 5%, except beside narrow peaks and in dips. Those at the Fermi level are averaged over about 0.1 eV, so beside a steep edge they take in its tail."], "caution": "Some of these results are doubtful; see the notes after them.", "structure": {"cell": {"a": 7.838}, "sites": [["Mg", "4a", 0, 0, 0], ["Zn", "4b", 0.5, 0.5, 0.5], ["Zn", "24d", 0, 0.25, 0.25]], "relaxed_in": "r²SCAN", "starting_structure": "a calculated one from the Alexandria database"}, "values": {"filled_shells": {"Zn 3d": {"electrons_per_atom": 10.0, "centre_eV": -7.81, "lower_mark_eV": -8.4, "upper_mark_eV": -7.3}}, "states_at_the_fermi_level_per_eV_per_atom": 0.29, "mean_states_per_eV_per_atom_in_ranges_from_the_fermi_level": {"−1.5 to 0 eV": 0.29, "−0.3 to 0 eV": 0.32, "0 to 0.3 eV": 0.3, "0 to 1.5 eV": 0.28}, "shares_at_the_fermi_level_percent": {"Zn 3d": 2, "the rest": 98}, "states_at_the_fermi_level_per_eV_per_atom_of_its_element": {"Zn 3d": 0.008}}, "ground_state": {"method": "r²SCAN", "program": "our DFT code", "energy_above_hull_meV_per_atom": 93, "magnetic_order": "none"}, "notes_on_the_results": {"notes": ["Within 1.5 eV of the Fermi level the density of states, per eV and atom and averaged over about 0.1 eV, is highest (0.33) at −0.10 eV. Within 1.5 eV of the Fermi level it is lowest (0.25) at the lower end of that range.", "The rest of the states lies in shells that aren't named, such as most elements' outer s, or in no orbital, as between the atoms. At the Fermi level it is so large that the named shells are a poor description. Most metals' empty p shells aren't projected on, so their neighbours' counts and shares take in part of that weight."]}, "run_times": {"this_property": ["Our DFT code, r²SCAN single point with density of states (8 atoms, 8×8×8 k-mesh, 15×15×15 k-mesh for the density of states): 18 s on 4 vCPUs (AMD EPYC)."]}}